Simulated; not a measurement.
{"formula": "C11H19NO6", "space_group": "P2_1", "property": "relaxed structure and formation energy", "method": {"name": "r²SCAN+rVV10", "program": "dft", "known_error": "On molecular and organic crystals with hydrogen in our tests, none with a Hubbard U, it put 14 formation energies 0.1 eV per atom below their measured enthalpies, and made volumes 5% too small, on average. Its competing phases and elements may have used any of our builds. Put on one zero, their energies agreed within 0.13 meV per atom in nine of ten, but about one magnetic run in fifty ended in another state."}, "notes": ["The hull is built from a list of measured and predicted phases of these elements, in the same method. Most of those were relaxed by a learned potential and then loosely by DFT, which in a few left the potential's cell as it was.", "The formation energy leaves out zero-point energy, which matters with so much hydrogen, and in our tests those of compounds rich in N–H bonds lay 0.06 to 0.19 eV per atom below their measured enthalpies.", "The cohesive energy is relative to free atoms, and not to free molecules.", "An organic compound can lie far above the hull and still keep, since its bonds change only over high barriers.", "The groups are judged by their atoms' distances, and leave out bonds to metals.", "A label such as C1 counts that element's sites, in the structure's order.", "The formation energy is relative to graphite, H₂ molecules, O₂ molecules and N₂ molecules.", "Our list of phases has no other structure of this formula, so none was compared.", "In a crystal of molecules, the gap in r²SCAN+rVV10 was typically 35 to 45% narrower than by G₀W₀ in our tests."], "structure": {"cell": {"a": 9.081, "b": 5.72, "c": 11.994, "beta": 100.28}, "sites": [["C", "2a", 0.0231, -0.0029, 0.3273], ["C", "2a", 0.0337, 0.2945, 0.1723], ["C", "2a", 0.0517, 0.5933, 0.7868], ["C", "2a", 0.077, 0.3992, 0.8745], ["C", "2a", 0.2094, 0.5418, 0.4705], ["C", "2a", 0.236, 0.8379, 0.7133], ["C", "2a", 0.3481, 1, 0.023], ["C", "2a", 0.412, 0.4399, 0.3827], ["C", "2a", 0.4329, 0.7762, 0.1875], ["C", "2a", 0.4434, 0.0293, 0.6484], ["C", "2a", 0.4576, 0.2713, 0.7028], ["H", "2a", 0.0304, 0.8268, 0.1138], ["H", "2a", 0.0367, 0.1296, 0.3934], ["H", "2a", 0.0227, 0.8538, 0.9108], ["H", "2a", 0.0451, 0.4416, 0.2305], ["H", "2a", 0.041, 0.35, 0.6486], ["H", "2a", 0.1347, 0.9347, 0.3199], ["H", "2a", 0.1461, 0.2365, 0.1653], ["H", "2a", 0.1247, 0.4894, 0.3992], ["H", "2a", 0.137, 0.4651, 0.9555], ["H", "2a", 0.1416, 0.2581, 0.8451], ["H", "2a", 0.1733, 0.6972, 0.5099], ["H", "2a", 0.231, 0.3979, 0.5307], ["H", "2a", 0.2323, 0.9984, 0.0359], ["H", "2a", 0.3483, 0.3281, 0.7188], ["H", "2a", 0.3749, 0.1689, 0.9902], ["H", "2a", 0.3648, 0.8586, 0.9656], ["H", "2a", 0.365, 0.0448, 0.5678], ["H", "2a", 0.4564, 0.748, 0.7662], ["H", "2a", 0.4944, 0.4017, 0.6469], ["O", "2a", 0.1433, 0.9615, 0.6542], ["O", "2a", 0.2074, 0.6651, 0.7821], ["O", "2a", 0.342, 0.6261, 0.1536], ["O", "2a", 0.3455, 0.6084, 0.4323], ["O", "2a", 0.3664, 0.2413, 0.3694], ["O", "2a", 0.4482, 0.974, 0.1298], ["N", "2a", 0.3853, 0.8582, 0.7172]], "relaxed_in": "r²SCAN+rVV10", "before_relaxation": {"source": "a measured one from the Crystallography Open Database", "space_group": "P2_1", "cell": {"a": 9.219, "b": 5.815, "c": 12.263, "beta": 99.74}, "sites": [["C", "2a", 0.015, 0, 0.3201], ["C", "2a", 0.0237, 0.2988, 0.1707], ["C", "2a", 0.06, 0.5985, 0.7901], ["C", "2a", 0.0861, 0.4106, 0.8775], ["C", "2a", 0.2114, 0.5362, 0.467], ["C", "2a", 0.2395, 0.8368, 0.7137], ["C", "2a", 0.3519, 0.9907, 0.0307], ["C", "2a", 0.4125, 0.4358, 0.3809], ["C", "2a", 0.434, 0.7698, 0.1909], ["C", "2a", 0.4443, 0.025, 0.6493], ["C", "2a", 0.4583, 0.264, 0.7016], ["H", "2a", 0.0087, 0.85, 0.1095], ["H", "2a", 0.025, 0.1206, 0.3767], ["H", "2a", 0.0283, 0.8529, 0.9011], ["H", "2a", 0.0303, 0.4242, 0.2247], ["H", "2a", 0.0444, 0.3737, 0.6581], ["H", "2a", 0.1127, 0.9422, 0.3127], ["H", "2a", 0.1229, 0.2485, 0.1631], ["H", "2a", 0.1381, 0.4938, 0.4026], ["H", "2a", 0.1402, 0.4745, 0.9465], ["H", "2a", 0.1437, 0.2862, 0.8518], ["H", "2a", 0.1747, 0.6665, 0.5052], ["H", "2a", 0.2291, 0.405, 0.5177], ["H", "2a", 0.2499, 0.9797, 0.0431], ["H", "2a", 0.3605, 0.3145, 0.7154], ["H", "2a", 0.368, 0.1414, 0.9991], ["H", "2a", 0.3709, 0.8694, 0.9794], ["H", "2a", 0.372, 0.0374, 0.579], ["H", "2a", 0.445, 0.7608, 0.7574], ["H", "2a", 0.4909, 0.3738, 0.649], ["O", "2a", 0.1486, 0.9556, 0.6558], ["O", "2a", 0.2124, 0.6684, 0.7827], ["O", "2a", 0.3449, 0.6235, 0.1587], ["O", "2a", 0.3474, 0.6002, 0.431], ["O", "2a", 0.3673, 0.2423, 0.3665], ["O", "2a", 0.4505, 0.9634, 0.1347], ["N", "2a", 0.3869, 0.8574, 0.7178]]}}, "values": {"formation_energy_eV_per_atom": -0.442, "energy_above_hull_meV_per_atom": 153, "cohesive_energy_eV_per_atom": 4.53, "band_gap_eV": 5.31, "gap_is_direct": false, "least_direct_gap_eV": 5.43, "density_g_per_cm3": 1.42, "volume_Å3_per_atom": 8.28, "magnetic_order": "none", "covalent_groups_of_non_metals_per_formula_unit": {"C11H19NO6": 1}, "dimensions_of_bonding": 0, "is_polar": true, "nearest_neighbours_Å": {"H–N": 1.01, "C–H": 1.08, "C–O": 1.21}, "neighbours": {"C1, C2 and C4": "3 H at 1.09 Å and 1 C at 1.52 Å", "C3": "1 O at 1.48 Å and 3 C at 1.52 Å", "C5 and C7": "3 H at 1.08 to 1.09 Å and 1 O at 1.44 Å", "C6": "2 O at 1.22 and 1.34 Å and 1 N at 1.35 Å", "C8 and C9": "2 O at 1.21 to 1.35 Å (123 to 125° apart) and 1 C at 1.50 to 1.52 Å", "C10": "1 H at 1.10 Å, 1 N at 1.44 Å and 2 C at 1.52 and 1.53 Å", "C11": "2 H at 1.09 Å (107° apart) and 2 C at 1.50 and 1.53 Å (C–C–C 113°)", "H1, H2, H3, H4, H5, H6, H7, H8, H9, H10, H11, H12, H13, H14, H15, H16, H17 and H19": "1 C at 1.08 to 1.10 Å", "H18": "1 N at 1.01 Å, facing 1 O at 2.09 Å (N–H···O 165°)", "O1, O3 and O5": "1 C at 1.21 to 1.22 Å", "O2, O4 and O6": "2 C at 1.33 to 1.48 Å (116 to 121° apart)", "N": "1 H at 1.01 Å and 2 C at 1.35 and 1.44 Å (C–N–C 120°)"}, "lowest_mixture_of_other_formulas": [{"formula": "H2O", "space_group": "R-3", "share_of_atoms": 0.405, "formation_energy_eV_per_atom": -1.067, "structure_is_from": "the Materials Project"}, {"formula": "C", "share_of_atoms": 0.27}, {"formula": "NH3·H2O", "space_group": "Pbca", "share_of_atoms": 0.189, "formation_energy_eV_per_atom": -0.675}, {"formula": "CH4", "space_group": "I-43m", "share_of_atoms": 0.135, "formation_energy_eV_per_atom": -0.258, "structure_is_from": "the Materials Project"}], "energy_above_that_mixture_meV_per_atom": 153}, "measured": ["Measured at 100 K: a = 9.219 Å, b = 5.815 Å, c = 12.263 Å and β = 99.74° (Wojewska et al., Acta Crystallographica C, 2013; COD 2018757). The relaxed volume is 5.4% smaller. In the measured cell, the relaxed fractional coordinates put every atom but H within 0.12 Å of its measured place, and every H within 0.25 Å. A measured place of H is often rough, above all where it was found with X-rays, which hardly see H and put it too near the atom that it is bonded to."], "notes_on_the_results": {"notes": ["DFT reaches this structure both by itself and after a learned potential has taken the relaxation's first steps. No distortion of lower symmetry was looked for, except any that an order of spins or orbitals brings, so the crystal may be unstable against one.", "Its volume ends 5% smaller than in the measured structure from which it began. The calculation leaves out thermal and zero-point expansion.", "The strongest bonds, judged by their lengths, form separate C₁₁H₁₉O₆N groups, and the shortest contact between those is H–H at 2.04 Å. Between atoms other than H it is O–N at 3.08 Å.", "No moments survive from a start with parallel spins.", "The band gap is indirect, from Γ to the zone-boundary point k = (0, 0.5, 0.5). The least direct gap lies at a point near k = (0, 0.14, 0). Here k is in the reciprocal axes of the conventional cell."]}, "run_times": {"relaxation_and_ground_state": ["The learned potential PET-MAD, first guess at the structure, which DFT may not use (74 atoms): 42 s on 4 vCPUs (Intel Xeon).", "r²SCAN+rVV10 single point, 2 runs (74 atoms, 18 k-points, spin-polarised): 13 to 14 s each on 16 vCPUs (AMD EPYC).", "r²SCAN+rVV10 relaxation, 3 runs (74 atoms): from 47 s (72 k-points, 2 steps) to 59 s (18 k-points, 14 steps) on 16 vCPUs (Intel Xeon), summing to 2.6 min.", "r²SCAN+rVV10 single point with band energies, 2 runs (74 atoms, 18 k-points): 55 s (bands at 55 k-points) and 1.8 min (bands at 89 k-points) on 16 vCPUs (Intel Xeon).", "Together these used 95 vCPU-minutes."]}}